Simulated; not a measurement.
{"formula": "Bi2O(PO4)", "space_group": "C2/c", "property": "Bader charges", "method": {"name": "r²SCAN, with Bader's analysis of the density", "program": "our DFT code", "known_error": "In our tests on over 100 crystals, our DFT code's and VASP's mean charges of an element differed by 0.01 e in the median, and by about 0.3 e at most, in perchlorates, where our DFT code's match a calculation with all the electrons."}, "notes": ["Sites are numbered by element in the order of the structure's list, and are given only where an element's atoms differ by 0.05 e or more.", "A Bader charge is not an oxidation state: in a salt it's usually smaller, and in an alloy it also counts how the atoms share the space.", "Our own script averages the atoms' charges, and gives any maximum of the density on a bond between two like atoms of a non-metal or metalloid to those atoms.", "The values leave out spin–orbit coupling.", "The remaining notes are on the crystal's structure and ground state.", "The gap in r²SCAN is typically 20 to 30% too narrow, by our tests.", "With spin–orbit coupling a gap in r²SCAN is usually too narrow, so it needn't be nearer the real one than the gap without."], "structure": {"cell": {"a": 12.427, "b": 7.152, "c": 13.335, "beta": 115.28}, "sites": [["Bi", "8f", 0.0637, 0.1996, 0.4799], ["Bi", "8f", 0.1363, 0.2012, 0.8351], ["P", "8f", 0.1688, 0.3095, 0.2866], ["O", "8f", 0.0602, 0.0946, 0.9569], ["O", "8f", 0.1019, 0.3069, 0.16], ["O", "8f", 0.1414, 0.1323, 0.3393], ["O", "8f", 0.1372, 0.4731, 0.3429], ["O", "8f", 0.1959, 0.1851, 0.685]], "relaxed_in": "r²SCAN", "starting_structure": "a calculated one from the Alexandria database"}, "values": {"mean_charges_e": {"Bi": 1.73, "P": 3.86, "O": -1.46}, "charges_of_unlike_sites_e": {"Bi1": 2.0, "Bi2": 1.45, "O1": -1.23, "O2": -1.52, "O3": -1.52, "O4": -1.53, "O5": -1.51}, "mean_basin_volumes_Å3": {"Bi": 24.4, "P": 2.9, "O": 16.4}}, "ground_state": {"method": "r²SCAN", "program": "our DFT code", "energy_above_hull_meV_per_atom": 74, "magnetic_order": "none"}, "run_times": {"this_property": ["Our DFT code, r²SCAN single point with Bader charges (32 atoms, 81 k-points): 33 s on 16 vCPUs (AMD EPYC)."]}}